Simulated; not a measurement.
{"formula": "Sc3RhGa3Ge2", "space_group": "P-62m", "property": "Bader charges", "method": {"name": "r²SCAN, with Bader's analysis of the density", "program": "our DFT code", "known_error": "In our tests on over 100 crystals, our DFT code's and VASP's mean charges of an element differed by 0.01 e in the median, and by about 0.3 e at most, in perchlorates, where our DFT code's match a calculation with all the electrons."}, "notes": ["A Bader charge is not an oxidation state: in a salt it's usually smaller, and in an alloy it also counts how the atoms share the space.", "Our own script averages the atoms' charges, and gives any maximum of the density on a bond between two like atoms of a non-metal or metalloid to those atoms.", "Electrons between the atoms, as in an electride, count as an atom's unless the density has a maximum there."], "structure": {"cell": {"a": 6.655, "c": 4.04}, "sites": [["Sc", "3f", 0.4129, 0, 0], ["Rh", "1a", 0, 0, 0], ["Ga", "3g", 0.76, 0, 0.5], ["Ge", "2d", "1/3", "2/3", 0.5]], "relaxed_in": "r²SCAN", "starting_structure": "a calculated one from the Open Quantum Materials Database"}, "values": {"mean_charges_e": {"Sc": 1.52, "Rh": -1.42, "Ga": -0.03, "Ge": -1.53}, "mean_basin_volumes_Å3": {"Sc": 11.6, "Rh": 21.5, "Ga": 16.5, "Ge": 24.7}}, "ground_state": {"method": "r²SCAN", "program": "our DFT code", "energy_above_hull_meV_per_atom": 0, "magnetic_order": "none"}, "run_times": {"this_property": ["Our DFT code, r²SCAN single point with Bader charges (9 atoms, 768 k-points): 36 s on 4 vCPUs (AMD EPYC)."]}}